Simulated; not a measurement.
{"formula": "Na2BeSi2O6", "space_group": "Fdd2", "property": "relaxed structure and formation energy", "method": {"name": "r²SCAN", "program": "dft", "known_error": "On oxides and halides in our tests, it missed measured formation enthalpies by 0.07 eV per atom and volumes by 1% on average. Its competing phases and elements may have used any of our builds. Put on one zero, their energies agreed within 0.13 meV per atom in nine of ten, but about one magnetic run in fifty ended in another state."}, "notes": ["A learned potential took the relaxation's first steps, and DFT finished it. No distortion of lower symmetry was looked for, except any that an order of spins or orbitals brings, so the crystal may be unstable against one.", "The hull is built from a list of measured and predicted phases of these elements, in the same method. Most of those were relaxed by a learned potential and then loosely by DFT, which in a few left the potential's cell as it was.", "A label such as Na1 counts that element's sites, in the structure's order.", "The formation energy is relative to bcc Na, hcp Be, diamond Si and O₂ molecules.", "The gap in r²SCAN is typically 20 to 30% too narrow, by our tests."], "structure": {"cell": {"a": 6.862, "b": 21.077, "c": 21.066}, "sites": [["Na", "8a", 0, 0, 0], ["Na", "8a", 0, 0, 0.3711], ["Na", "16b", 0.0057, 0.1736, 0.89], ["Na", "16b", 0.0103, 0.158, 0.5247], ["Be", "8a", 0, 0, 0.2252], ["Be", "16b", 0.0153, 0.1681, 0.685], ["Si", "8a", 0, 0, 0.5191], ["Si", "8a", 0, 0, 0.8593], ["Si", "16b", 0.0059, 0.1839, 0.3717], ["Si", "16b", 0.0114, 0.1498, 0.035], ["O", "16b", 0.0447, 0.4011, 0.5923], ["O", "16b", 0.0478, 0.4386, 0.3128], ["O", "16b", 0.0497, 0.4377, 0.9788], ["O", "16b", 0.0597, 0.2635, 0.8164], ["O", "16b", 0.061, 0.2677, 0.1496], ["O", "16b", 0.0676, 0.2236, 0.4332], ["O", "16b", 0.0784, 0.0552, 0.273], ["O", "16b", 0.0812, 0.1157, 0.6307], ["O", "16b", 0.0817, 0.1098, 0.9749]], "relaxed_in": "r²SCAN", "before_relaxation": {"source": "a measured one from the Crystallography Open Database", "space_group": "Fdd2", "cell": {"a": 6.881, "b": 21.129, "c": 21.188}, "sites": [["Na", "8a", 0, 0, 0], ["Na", "8a", 0, 0, 0.3714], ["Na", "16b", 0.0047, 0.1732, 0.8904], ["Na", "16b", 0.0112, 0.1582, 0.5244], ["Be", "8a", 0, 0, 0.2247], ["Be", "16b", 0.018, 0.1685, 0.6857], ["Si", "8a", 0, 0, 0.5199], ["Si", "8a", 0, 0, 0.8598], ["Si", "16b", 0.0068, 0.1837, 0.3716], ["Si", "16b", 0.0124, 0.15, 0.0352], ["O", "16b", 0.045, 0.4009, 0.5914], ["O", "16b", 0.0486, 0.439, 0.3136], ["O", "16b", 0.0503, 0.4383, 0.9801], ["O", "16b", 0.0614, 0.2643, 0.8174], ["O", "16b", 0.0617, 0.2679, 0.1504], ["O", "16b", 0.0697, 0.2226, 0.4326], ["O", "16b", 0.0808, 0.0546, 0.2726], ["O", "16b", 0.0843, 0.1167, 0.6311], ["O", "16b", 0.0852, 0.1111, 0.9752]]}}, "values": {"formation_energy_eV_per_atom": -2.802, "energy_above_hull_meV_per_atom": 0, "cohesive_energy_eV_per_atom": 5.74, "band_gap_eV": 5.59, "gap_is_direct": true, "least_direct_gap_eV": 5.59, "density_g_per_cm3": 2.71, "volume_Å3_per_atom": 11.54, "magnetic_order": "none", "dimensions_of_bonding": 3, "is_polar": true, "nearest_neighbours_Å": {"Si–O": 1.59, "Be–O": 1.62, "Na–O": 2.25}, "neighbours": {"Na1": "8 O at 2.44 to 2.87 Å and 2 Be at 2.86 Å [2 more O at 3.39 Å]", "Na2": "6 O (2 at 2.25, 2 at 2.43 and 2 at 2.64 Å) [2 more O at 3.07 Å]", "Na3": "6 O (5 at 2.30 to 2.48 and 1 at 2.89 Å) and 1 Be at 2.79 Å [1 more O at 3.09 Å]", "Na4": "5 O at 2.27 to 2.45 Å [1 more O at 3.10 Å]", "Be1 and Be2": "4 O at 1.62 to 1.65 Å [BeO₄ tetrahedron, angles 104 to 114°]", "Si1, Si2, Si3 and Si4": "4 O at 1.59 to 1.67 Å [SiO₄ tetrahedron, angles 104 to 116°]", "O1 and O2": "2 Si at 1.65 to 1.66 Å (137 to 139° apart) and 2 Na (1 at 2.34 to 2.35 and 1 at 2.87 to 2.89 Å)", "O3": "1 Si at 1.60 Å, 1 Be at 1.62 Å and 2 Na at 2.27 and 2.64 Å", "O4": "2 Si at 1.67 Å (138° apart) and 2 Na at 2.48 and 2.56 Å", "O5, O6, O7, O8 and O9": "1 Si at 1.59 to 1.60 Å, 1 Be at 1.62 to 1.65 Å and 2 Na at 2.25 to 2.51 Å"}, "shortest_distances_of_other_pairs_Å": {"Na–Be": 2.72, "Be–Si": 2.95, "Na–Si": 2.96, "Si–Si": 3.09, "Na–Na": 3.25}, "lowest_mixture_of_other_formulas": [{"formula": "Na2Be2Si3O9", "space_group": "Pnma", "share_of_atoms": 0.485, "formation_energy_eV_per_atom": -2.863, "structure_is_from": "the Materials Project"}, {"formula": "Na2Si2O5", "space_group": "P2_1/c", "share_of_atoms": 0.273, "formation_energy_eV_per_atom": -2.728, "structure_is_from": "the Materials Project"}, {"formula": "Na2BeSiO4", "space_group": "P2_1/c", "share_of_atoms": 0.242, "formation_energy_eV_per_atom": -2.679, "structure_is_from": "the Materials Project"}], "energy_above_that_mixture_meV_per_atom": -20}, "measured": ["Measured at an unlisted temperature: a = 6.881 Å, b = 21.129 Å and c = 21.188 Å (Doklady Akademii Nauk SSSR 225, 1319, 1975; COD 9009535). The relaxed volume is 1.1% smaller. In the measured cell, the relaxed fractional coordinates put every atom within 0.04 Å of its measured place.", "Measured: density 2.68 g/cm³ (chkalovite, calculated from cell, X-ray cell).", "Measured: density 2.6 g/cm³ (chkalovite).", "Measured: density 2.662 g/cm³ (chkalovite).", "Measured: volume 11.67 Å³/atom (diffraction)."], "notes_on_the_results": {"notes": ["Through its 5 to 8 O, each Na shares edges with 0 to 2 Na, 1 to 3 Be and 0 to 5 Si, and corners with 2 to 6 Na, 0 to 2 Be and 2 to 6 Si. Through its 4 O, each Be shares edges with 3 Na, and corners with 2 Na and 4 Si. Through their 4 O, Si1 and Si2 each share an edge with 1 Na, and corners with 6 Na, 2 Be and 2 Si (Si–O–Si 138 to 139°). Through their 4 O, Si3 and Si4 each share edges with 2 Na, and corners with 4 Na, 2 Be and 2 Si (Si–O–Si 137 to 139°).", "Learned potentials relaxed some other structures of this formula and put them higher, and DFT didn't calculate them. The nearest is in space group Fddd, and is estimated to lie about 60 meV per atom higher.", "The relaxed crystal is itself among the listed phases, one from the Materials Project, and the Materials Project or the COD lists a sample in its space group.", "No moments survive from a start with parallel spins.", "The band gap is direct, at Γ. The valence bands are as high at a point near k = (0.3, 0, 0), to within 0.01 eV. Here k is in the reciprocal axes of the conventional cell."]}, "run_times": {"relaxation_and_ground_state": ["The learned potential PET-MAD, first guess at the structure, which DFT may not use (66 atoms): 28 s on 4 vCPUs (AMD EPYC).", "r²SCAN single point, 2 runs (66 atoms): 24 s (48 k-points) and 26 s (24 k-points, spin-polarised) on 16 vCPUs (AMD EPYC).", "r²SCAN relaxation (66 atoms, 24 k-points, 5 steps): 24 s on 16 vCPUs (AMD EPYC).", "r²SCAN single point with band energies, 2 runs (66 atoms, 24 k-points): 22 s (bands at 11 k-points) and 53 s (bands at 44 k-points) on 16 vCPUs (AMD EPYC).", "Together these used 42 vCPU-minutes."]}}